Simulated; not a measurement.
{"formula": "CaGeN2", "space_group": "I-42d", "property": "vacancy", "of": {"defect": "Ge vacancy", "charge": 0}, "method": {"name": "r²SCAN supercell, relaxed in a fixed cell", "program": "dft", "known_error": "In 25 pure metals the vacancy's energy was 0.3 eV from the measured one on average and up to 1.1 eV off, and five vacancies other than O's in compounds with a gap were 0.2 to 1.1 eV too low; no alloy or metallic compound was checked, and of magnetic compounds only two oxides, whose O vacancies were 0.3 and 0.9 eV too high."}, "notes": ["It is in a supercell of 64 atoms that repeats every 10.5 Å.", "In the compound the chemical potential of Ge is at most its element's, and wherever it is lower, the vacancy costs less by as much.", "Only the neutral defect was calculated, though in a crystal with a gap a charged one may cost less.", "The remaining notes are on the crystal's structure and ground state.", "A real form can lie above another if it is made at high pressure or temperature. DFT can also misrank two forms, as r²SCAN puts rutile above anatase, and hcp Co above bcc.", "The gap in r²SCAN is typically 20 to 30% too narrow, by our tests."], "caution": "Some of these results are doubtful; see the notes after them.", "structure": {"cell": {"a": 5.419, "c": 7.157}, "sites": [["Ca", "4a", 0, 0, 0], ["Ge", "4b", 0, 0, 0.5], ["N", "8d", 0.3295, 0.25, 0.125]], "relaxed_in": "r²SCAN", "starting_structure": "a calculated one from the Materials Project"}, "values": {"formation_energy_with_its_atom_put_in_its_element_eV": 5.86, "element_as": "Ge (space group Fd-3m)", "change_of_net_moment_muB": 0.0}, "ground_state": {"method": "r²SCAN", "program": "dft", "energy_above_hull_meV_per_atom": 7, "magnetic_order": "none"}, "notes_on_the_results": {"notes": ["With no atom moved, it would take 10.59 eV in a run without spin, and perhaps far less with spin.", "Relaxing moves the nearest atoms: 4 N by between 1.07 Å inwards and 0.28 Å outwards. That counts only the distance from the site, and the whole move is up to 2.30 Å. The distances that shorten by 0.4 Å or more, to under 3.6 Å, are 1 N–N from 2.93 to 1.31 Å, 1 N–N from 3.28 to 1.33 Å, 1 Ca–N from 3.15 to 2.35 Å, 2 Ca–N from 3.15 to 2.62 Å, 1 Ca–N from 3.98 to 2.63 Å, 4 Ca–N from 3.15 to 2.71 Å and 8 more, which may include new bonds.", "The crystal's gap in r²SCAN is 3.35 eV, and the vacancy leaves 4.0 electrons in it, about 0.5 eV above the valence band, and 2.0 empty states in it, about 2.2 eV above the valence band.", "The vacancy is set against the supercell relaxed without it, which lies 0.04 eV under the undistorted crystal. A learned potential (PET-OMat) finds the crystal itself ready to distort, as DFT does, so DFT started from the undistorted crystal. There was no general search for other minima, and one may be lower. Five further starting structures for DFT had a new bond or two between the vacancy's anions, or one anion moved into the empty site. One of the second kind gave the lowest form. Its lead over the other forms may include the crystal's own gain. Also relaxed: the same site from a starting structure with bonded anions, 1.06 eV higher (its largest move is N's 1.97 Å, its shortest new contact is N–N at 1.18 Å and its highest filled level lies about 0.7 eV above the valence band); the same site from the undistorted crystal, 1.85 eV higher (its largest move is Ca's 0.35 Å and its shortest new contact is Ca–N at 2.61 Å); the same site from a starting structure with bonded anions, 2.09 eV higher (its largest move is N's 1.16 Å, its shortest new contact is N–N at 1.15 Å and its highest filled level lies about 0.9 eV above the valence band); the same site from a starting structure with bonded anions, 2.98 eV higher; the same site from a starting structure with bonded anions, 4.61 eV higher.", "The remaining notes are on the crystal's structure and ground state.", "The crystal lies 7 meV per atom above another structure of this formula, one from our own calculations in space group Pca2_1."]}, "run_times": {"this_property": ["The learned potential PET-OMat, relaxations of a supercell with a vacancy (63 atoms, 1 defect position): 66 s on 16 vCPUs (AMD EPYC).", "r²SCAN relaxation in a fixed cell, 9 runs (2×2×2 k-mesh): from 17 s (63 atoms, 7 steps) to 82 s (63 atoms, 23 steps) on 16 vCPUs (AMD EPYC), summing to 6.0 min.", "r²SCAN single point, 15 runs: from 17 s to 49 s (both of those: 63 atoms, 2×2×2 k-mesh, spin-polarised) on 16 vCPUs (AMD EPYC), summing to 6.9 min.", "r²SCAN single point (63 atoms, 2×2×2 k-mesh): 28 s on 4 vCPUs (AMD EPYC).", "r²SCAN single point, 2 runs (8 atoms): 6 s (4×4×4 k-mesh) and 6 s (6×6×6 k-mesh) on 4 vCPUs (Intel Xeon).", "Together these used 3.8 vCPU-hours.", "Its runs, timed or not, include those on the perfect crystal, but not any shared ones behind its element's energy."]}}